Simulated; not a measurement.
{"material": "amorphous SiO₂/largely crystalline HfO₂ with an oxide layer of 75% Ti and 25% Sn", "family": "dipole layers between amorphous silica and largely crystalline hafnia", "design": {"dopant": "Sn", "codopant": "Ti", "share": 75}, "added_cations_1e14_per_cm2": {"Sn": 1.81, "Ti": 5.44}, "method": "Learned potentials made this structure. NEP89 quenched the two films, and PET-MAD relaxed them, and then, with every mass set to 25 u, melted the middle of the stack at 5000 K, held it at 3200 K for 4.5 ps, cooled it to 1400 K in 9 ps and then to 100 K, and relaxed it. r²SCAN at 500 eV (PAW, Γ point, dipole correction) then relaxed it for up to 12 steps, towards 0.12 eV/Å. Atoms tagged 0 stayed where the potentials put them, and those tagged 2 moved as one body. The undoped stacks' and crystalline oxides' values were calculated beforehand in the DFT code, with the same PAW files. A threshold shift is the vacuum step of a blank, which is the same stack with a layer of HfO₂, less this stack's.", "check_against_measurements": "This method missed its check: for six elements, differences between mean shifts were 0.32 V off, where 0.25 was allowed and predicting no change gives 0.44. That supports a large change's direction, and not its size. The other quantities are unchecked. No measured shift was compared for Sn. Measured with Ti alone, in other stacks: about +0.25 V for 1 nm of its oxide (Maeng et al., Applied Physics Letters 96, 082905, 2010).", "limits": "There is no silicon channel, gate metal or fixed charge, and the layer was put at the interface by hand. The potentials have no explicit long-range electrostatics. PET-MAD's energies favour large dipoles more than r²SCAN's do, so it probably exaggerates differences between layers. The slab's free faces can set its gap. The melt's height is fixed by an assumed volume for each oxide, which the added thickness mostly repeats.", "note": "This is one small glass. Its step scatters from glass to glass by 0.6 to 1.2 V, depending on the layer, so only the mean of many is a prediction. A state's shares are as the DFT code divides it among the atoms, and another division would give other shares.", "zero_of_the_shifts": "The blank only adds HfO₂ to HfO₂, which should shift nothing, yet its vacuum step lies 0.26 ± 0.05 V from that of the stack with no layer, for an unknown cause. So the zero of these shifts is unsure by about that much, and those from the blank were mostly more negative than the measured ones. This layer's mean shift is negative from the blank and positive from the stack with no layer, so the calculation doesn't show which way it moves a threshold.", "threshold_shift_of_all_cells_V": {"mean": -0.15, "standard_error": 0.065, "cells": 123, "mean_from_the_stack_with_no_layer": 0.126}, "r2SCAN": {"vacuum_step_hafnia_less_silica_eV": -1.33, "slab_gap_eV": 3.28, "highest_filled_state_shares": {"Si": 0.02, "O": 0.95, "Hf": 0.03, "Ti": 0.01, "Sn": 0.0}, "lowest_empty_state_shares": {"Si": 0.0, "O": 0.17, "Hf": 0.02, "Ti": 0.8, "Sn": 0.0}, "threshold_shift_V": -0.066, "largest_force_left_eV_per_angstrom": 0.089, "dopants": {"Sn": {"effective_coordination_number": 5.07, "oxygen_bond_angstrom": 2.036, "share_of_its_oxygens_on_Si": 0.36, "share_of_its_oxygens_on_Hf": 0.82}, "Ti": {"effective_coordination_number": 4.42, "oxygen_bond_angstrom": 1.868, "share_of_its_oxygens_on_Si": 0.21, "share_of_its_oxygens_on_Hf": 0.75}}, "Si_O_Si_bridges": 42, "oxygens_on_one_Si": 12, "O_O_bonds": 0}, "structure_from_the_learned_potentials": {"cell_angstrom": [10.5, 10.5, 29.0], "elements": "Si O O Si O O O O O O O O O O Si O O O O Si O Si O Si O O O Si O O Si O Si Si O O O O O Si O O Si Si Si Si Si O O O O O O Si Si O O O Si Si Si Si O O O O O O Si Si O O O O Hf O O Hf Hf O O Hf O O O O O Hf Hf O O Hf Hf O O Hf O O O O O Hf O O O Hf Hf Hf O O Hf O O O Hf O O O O O O O O Hf O Hf Hf Hf Hf O O O O O O O O Hf Hf Hf Hf O O O O O Ti Ti Ti Sn O O O O Sn Ti O O O O Ti O O O O Ti O O", "tags": "100111110011010010000000101011011001100100010100000110010011110011111001221221222221111112221121211121212221121212221122112211212111221212221111111111111111111111111111", "positions_angstrom": [[5.042, 5.197, 9.908], [6.033, 1.217, 6.386], [3.886, 8.082, 8.702], [2.799, 3.646, 10.733], [2.646, 8.589, 18.262], [0.607, 6.965, 12.084], [10.106, 0.736, 9.782], [5.888, 4.029, 10.704], [4.447, 2.524, 8.112], [1.002, 2.716, 5.349], [2.552, 2.204, 9.969], [3.773, 3.123, 11.925], [8.086, 0.843, 8.071], [1.586, 7.491, 9.862], [3.244, 1.565, 8.642], [6.092, 9.52, 7.918], [9.359, 2.266, 14.052], [9.304, 9.105, 8.12], [6.905, 5.936, 6.114], [1.547, 9.244, 5.953], [5.449, 5.414, 8.365], [9.769, 4.477, 8.581], [0.288, 3.91, 7.481], [2.596, 6.413, 6.076], [5.403, 8.065, 12.961], [10.462, 9.365, 5.673], [5.893, 1.362, 11.364], [6.982, 0.121, 7.088], [6.706, 5.592, 13.08], [3.571, 4.594, 9.686], [2.14, 1.703, 5.964], [10.273, 4.589, 13.357], [4.65, 8.02, 11.495], [4.805, 9.402, 8.889], [7.857, 9.764, 6.02], [9.392, 3.236, 9.536], [7.402, 3.828, 15.303], [8.753, 5.523, 7.891], [1.642, 5.239, 5.478], [8.889, 9.398, 13.44], [5.622, 3.816, 6.213], [9.032, 7.354, 6.057], [8.516, 5.862, 6.327], [7.35, 0.588, 11.482], [4.952, 2.414, 6.562], [9.741, 2.099, 10.647], [9.152, 8.893, 6.485], [4.192, 6.049, 6.056], [2.104, 0.169, 5.412], [2.278, 7.878, 5.371], [9.487, 4.816, 5.466], [9.153, 9.691, 15.017], [10.08, 9.655, 12.376], [5.515, 5.344, 6.729], [2.284, 7.912, 8.453], [5.19, 9.206, 10.474], [2.138, 6.531, 7.631], [2.01, 1.713, 7.6], [8.897, 10.376, 9.096], [0.98, 6.164, 10.685], [0.132, 3.027, 13.388], [5.402, 2.882, 11.792], [3.814, 0.082, 8.48], [1.738, 9.137, 7.556], [10.404, 5.553, 9.668], [0.31, 2.482, 11.831], [4.981, 6.568, 10.798], [8.353, 1.852, 11.419], [8.402, 2.554, 15.341], [0.465, 4.179, 5.891], [3.65, 2.209, 5.614], [1.932, 0.235, 13.238], [7.298, 10.04, 23.585], [2.05, 3.028, 23.602], [7.333, 8.265, 19.329], [2.05, 10.033, 23.59], [4.494, 6.526, 23.651], [1.888, 1.399, 19.522], [5.922, 3.029, 22.111], [9.738, 3.032, 23.648], [7.298, 3.036, 23.578], [0.677, 10.034, 22.118], [9.739, 6.536, 23.642], [0.575, 1.518, 18.043], [9.408, 2.927, 16.541], [5.967, 9.898, 19.903], [3.607, 0.824, 18.734], [2.625, 1.061, 14.806], [7.289, 4.634, 19.442], [2.05, 6.536, 23.601], [4.494, 3.023, 23.646], [0.68, 3.035, 22.127], [2.009, 4.747, 19.384], [4.395, 0.268, 14.366], [10.063, 4.783, 21.833], [4.43, 9.518, 18.405], [2.086, 8.281, 21.639], [0.906, 10.136, 20.015], [3.254, 3.165, 19.546], [1.129, 8.158, 14.436], [7.334, 8.283, 21.634], [10.477, 6.363, 14.109], [10.061, 8.285, 21.827], [1.093, 6.457, 19.979], [2.089, 4.786, 21.646], [8.592, 8.284, 23.216], [3.342, 1.276, 23.224], [7.232, 1.273, 19.43], [6.246, 6.373, 15.406], [7.336, 4.791, 21.629], [4.624, 2.867, 18.114], [4.493, 10.026, 23.649], [8.051, 10.24, 18.394], [9.739, 10.034, 23.641], [8.589, 1.284, 23.212], [7.333, 1.284, 21.627], [3.78, 7.811, 15.826], [6.668, 6.467, 20.012], [10.062, 1.287, 21.828], [4.806, 1.277, 21.827], [1.0, 4.268, 17.66], [5.847, 4.622, 17.951], [4.812, 4.78, 21.836], [3.342, 8.276, 23.224], [6.033, 3.019, 20.007], [4.939, 6.232, 16.963], [8.59, 4.783, 23.216], [7.667, 9.938, 16.354], [5.924, 10.029, 22.116], [0.749, 3.174, 19.993], [3.269, 5.307, 17.784], [1.557, 5.852, 15.248], [2.086, 1.288, 21.639], [4.81, 8.277, 21.833], [3.281, 2.528, 16.498], [7.299, 6.535, 23.595], [4.343, 4.755, 15.423], [0.68, 6.534, 22.124], [5.928, 6.53, 22.121], [3.345, 4.777, 23.229], [0.83, 8.285, 19.244], [8.632, 7.732, 13.388], [5.374, 7.709, 18.297], [1.488, 2.844, 14.386], [2.158, 10.061, 16.025], [8.84, 5.28, 18.335], [6.865, 7.186, 13.826], [1.947, 8.294, 16.14], [6.012, 4.528, 14.445], [1.403, 8.943, 12.581], [0.465, 7.771, 17.261], [7.802, 10.068, 10.268], [8.537, 2.802, 19.249], [7.766, 7.906, 17.292], [2.381, 4.274, 16.01], [10.12, 3.024, 18.15], [1.733, 4.783, 11.235], [3.118, 8.322, 11.88], [9.321, 7.875, 19.258], [7.599, 10.233, 12.839], [4.908, 9.211, 15.015], [6.674, 8.883, 14.9], [5.832, 3.106, 13.319], [9.263, 6.295, 15.659], [6.053, 1.587, 17.921], [9.229, 6.804, 17.366], [7.548, 1.256, 15.693], [5.38, 9.88, 16.707]]}, "structure_after_r2SCAN": {"cell_angstrom": [10.5, 10.5, 29.0], "elements": "Si O O Si O O O O O O O O O O Si O O O O Si O Si O Si O O O Si O O Si O Si Si O O O O O Si O O Si Si Si Si Si O O O O O O Si Si O O O Si Si Si Si O O O O O O Si Si O O O O Hf O O Hf Hf O O Hf O O O O O Hf Hf O O Hf Hf O O Hf O O O O O Hf O O O Hf Hf Hf O O Hf O O O Hf O O O O O O O O Hf O Hf Hf Hf Hf O O O O O O O O Hf Hf Hf Hf O O O O O Ti Ti Ti Sn O O O O Sn Ti O O O O Ti O O O O Ti O O", "tags": "100111110011010010000000101011011001100100010100000110010011110011111001221221222221111112221121211121212221121212221122112211212111221212221111111111111111111111111111", "positions_angstrom": [[5.047, 5.159, 9.888], [6.033, 1.217, 6.386], [3.886, 8.082, 8.702], [2.809, 3.628, 10.723], [2.761, 8.442, 18.027], [0.612, 6.948, 12.028], [10.131, 0.733, 9.726], [5.902, 3.972, 10.632], [4.447, 2.524, 8.112], [1.002, 2.716, 5.349], [2.557, 2.186, 9.971], [3.811, 3.102, 11.893], [8.086, 0.843, 8.071], [1.582, 7.505, 9.856], [3.244, 1.565, 8.642], [6.092, 9.52, 7.918], [9.486, 2.13, 13.903], [9.304, 9.105, 8.12], [6.905, 5.936, 6.114], [1.547, 9.244, 5.953], [5.449, 5.414, 8.365], [9.769, 4.477, 8.581], [0.288, 3.91, 7.481], [2.596, 6.413, 6.076], [5.448, 7.988, 12.912], [10.462, 9.365, 5.673], [5.903, 1.306, 11.223], [6.982, 0.121, 7.088], [6.732, 5.506, 12.893], [3.569, 4.57, 9.665], [2.14, 1.703, 5.964], [10.354, 4.504, 13.298], [4.669, 7.97, 11.457], [4.805, 9.402, 8.889], [7.857, 9.764, 6.02], [9.365, 3.236, 9.514], [7.566, 3.762, 15.08], [8.753, 5.523, 7.891], [1.642, 5.239, 5.478], [8.92, 9.35, 13.307], [5.622, 3.816, 6.213], [9.032, 7.354, 6.057], [8.516, 5.862, 6.327], [7.364, 0.559, 11.417], [4.952, 2.414, 6.562], [9.755, 2.084, 10.592], [9.152, 8.893, 6.485], [4.192, 6.049, 6.056], [2.104, 0.169, 5.412], [2.278, 7.878, 5.371], [9.487, 4.816, 5.466], [9.22, 9.617, 14.881], [10.109, 9.636, 12.248], [5.515, 5.344, 6.729], [2.284, 7.912, 8.453], [5.204, 9.177, 10.466], [2.138, 6.531, 7.631], [2.01, 1.713, 7.6], [8.912, 10.372, 9.074], [1.008, 6.148, 10.655], [0.235, 2.951, 13.288], [5.429, 2.813, 11.699], [3.814, 0.082, 8.48], [1.738, 9.137, 7.556], [10.439, 5.529, 9.649], [0.381, 2.458, 11.718], [4.993, 6.522, 10.776], [8.376, 1.82, 11.375], [8.478, 2.428, 15.143], [0.465, 4.179, 5.891], [3.65, 2.209, 5.614], [2.001, 0.212, 13.072], [7.45, 9.872, 23.346], [2.202, 2.861, 23.364], [7.437, 8.112, 19.13], [2.202, 9.866, 23.351], [4.645, 6.358, 23.412], [2.02, 1.235, 19.289], [6.074, 2.861, 21.872], [9.889, 2.865, 23.41], [7.449, 2.868, 23.34], [0.829, 9.866, 21.88], [9.891, 6.368, 23.403], [0.717, 1.339, 17.801], [9.468, 2.74, 16.375], [6.099, 9.751, 19.67], [3.734, 0.681, 18.497], [2.799, 0.97, 14.637], [7.419, 4.481, 19.193], [2.202, 6.368, 23.362], [4.646, 2.856, 23.407], [0.831, 2.868, 21.889], [2.147, 4.59, 19.158], [4.53, 0.156, 14.125], [10.215, 4.616, 21.594], [4.558, 9.382, 18.164], [2.238, 8.114, 21.4], [1.044, 9.977, 19.78], [3.38, 3.004, 19.305], [1.221, 8.113, 14.322], [7.486, 8.116, 21.395], [10.6, 6.289, 14.003], [10.213, 8.117, 21.588], [1.209, 6.287, 19.741], [2.241, 4.618, 21.407], [8.744, 8.116, 22.977], [3.494, 1.109, 22.985], [7.39, 1.126, 19.216], [6.404, 6.225, 15.266], [7.488, 4.624, 21.391], [4.783, 2.689, 17.91], [4.645, 9.858, 23.41], [8.22, 10.117, 18.198], [9.891, 9.866, 23.403], [8.741, 1.116, 22.974], [7.485, 1.117, 21.388], [3.913, 7.676, 15.621], [6.783, 6.3, 19.78], [10.214, 1.119, 21.59], [4.958, 1.109, 21.588], [1.139, 4.089, 17.427], [5.966, 4.464, 17.713], [4.963, 4.612, 21.597], [3.494, 8.108, 22.986], [6.161, 2.856, 19.765], [5.052, 6.105, 16.773], [8.741, 4.616, 22.977], [7.719, 9.87, 16.189], [6.076, 9.862, 21.877], [0.882, 3.006, 19.756], [3.375, 5.203, 17.582], [1.686, 5.778, 15.109], [2.238, 1.121, 21.4], [4.962, 8.11, 21.594], [3.451, 2.418, 16.271], [7.451, 6.367, 23.356], [4.428, 4.69, 15.188], [0.832, 6.367, 21.885], [6.08, 6.362, 21.882], [3.497, 4.609, 22.99], [0.945, 8.122, 19.026], [8.684, 7.686, 13.215], [5.47, 7.568, 18.11], [1.606, 2.773, 14.252], [2.365, 9.968, 15.832], [8.945, 5.171, 18.107], [6.978, 7.077, 13.699], [2.099, 8.191, 15.991], [6.125, 4.431, 14.268], [1.422, 8.926, 12.486], [0.573, 7.654, 17.053], [7.83, 10.026, 10.233], [8.679, 2.668, 19.046], [7.839, 7.79, 17.105], [2.508, 4.161, 15.8], [10.268, 2.844, 17.936], [1.77, 4.784, 11.233], [3.145, 8.237, 11.873], [9.434, 7.746, 19.037], [7.614, 10.198, 12.764], [4.997, 9.068, 14.755], [6.783, 8.744, 14.755], [5.919, 2.96, 13.212], [9.295, 6.234, 15.452], [6.2, 1.397, 17.704], [9.314, 6.715, 17.168], [7.562, 1.163, 15.444], [5.481, 9.75, 16.484]]}, "run_times": ["melt and quench of 2 cells with the learned potential PET-MAD, 64 runs (168 atoms): 2,200 to 5,316 s each on 4 vCPUs (AMD EPYC, Intel Xeon).", "r²SCAN relaxation, 128 runs (168 atoms): 105 to 1,274 s each on 16 vCPUs (AMD EPYC, Intel Xeon).", "HSE06 single point, 4 runs (168 atoms): 670 to 1,073 s each on 16 vCPUs (AMD EPYC, Intel Xeon)."]}